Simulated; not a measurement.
{"formula": "Ag5TeO6", "space_group": "C2/m", "property": "electric field gradients and quadrupole couplings", "method": {"name": "r²SCAN", "program": "dft", "known_error": "In our tests on 74 crystals, 83 quadrupole couplings of various elements lay typically 10% from the measured ones, and within 25% four times in five, though small ones can be far off."}, "notes": ["The gradients are for atoms at rest. Vzz is the tensor's principal value of largest size. A coupling is the size of eQVzz/h, for the isotope's tabulated quadrupole moment Q (Stone, IAEA, INDC(NDS)-0833, 2021). A site's number counts its element's sites in the structure's order.", "Spin–orbit coupling is left out, which can move the gradients at and beside Te. In our tests it moved some heavy elements' by next to nothing, and Bi's in Bi₂Se₃ by over half."], "caution": "Some of these results are doubtful; see the notes after them.", "structure": {"cell": {"a": 6.084, "b": 10.015, "c": 5.943, "beta": 116.1}, "sites": [["Ag", "2a", 0, 0, 0], ["Ag", "4g", 0, 0.3286, 0], ["Ag", "4h", 0, 0.1709, 0.5], ["Te", "2d", 0, 0.5, 0.5], ["O", "4i", 0.2912, 0, 0.67], ["O", "8j", 0.2065, 0.3627, 0.7317]], "relaxed_in": "r²SCAN", "starting_structure": "a calculated one from the Alexandria database"}, "values": {"sites": {"Ag1": {"Vzz_1e21_V_per_m2": 7.58, "asymmetry": 0.89}, "Ag2": {"Vzz_1e21_V_per_m2": -5.12, "asymmetry": 0.45}, "Ag3": {"Vzz_1e21_V_per_m2": 7.44, "asymmetry": 0.28}, "Te": {"Vzz_1e21_V_per_m2": -5.88, "asymmetry": 0.29}, "O1": {"Vzz_1e21_V_per_m2": 9.72, "asymmetry": 0.35, "Vzz_axis": "towards a neighbouring Te", "isotope": "17O", "quadrupole_coupling_size_MHz": 6.01, "highest_NQR_line_MHz": 1.76}, "O2": {"Vzz_1e21_V_per_m2": -8.9, "asymmetry": 0.76, "Vzz_axis": "at 89° to its shortest bond (to Te)", "isotope": "17O", "quadrupole_coupling_size_MHz": 5.51, "highest_NQR_line_MHz": 1.52}}}, "ground_state": {"method": "r²SCAN", "program": "dft", "energy_above_hull_meV_per_atom": 12, "magnetic_order": "none"}, "notes_on_the_results": {"notes": ["By Löwdin's projections, O1's p orbital along the axis of Vzz holds 1.51 electrons, and the two across it 1.79 each on average; O2's p orbital along the axis of Vzz holds 1.83 electrons, and the two across it 1.61 each on average. These counts move charge from anions to cations, so they compare only between sites with like neighbours, and to about 0.03 electron. In our tests such counts followed large changes of a gradient, but not always those of about 10%.", "At Ag1, Ag2, Ag3 and Te, a coarser mesh of k-points may change the gradient by up to a quarter, or by 0.04 × 10²¹ V/m² where it is small.", "Where the asymmetry is near 1, Vzz's sign and axis say little.", "The remaining notes are on the crystal's structure and ground state.", "Another structure of this formula, one built by analogy with a form of Ag₅IO₆, in space group R-3c, lies 6 meV per atom below the crystal.", "By the formula's charges, there are holes on its Ag or its anions, which r²SCAN may spread too far. So the real crystal may have moments or a gap, as most other salts with such holes do in our calculations."]}, "run_times": {"this_property": ["r²SCAN single point with electric field gradients, 2 runs (12 atoms): 14 s (576 k-points) and 22 s (1,210 k-points) on 16 vCPUs (AMD EPYC).", "r²SCAN single point (12 atoms, 576 k-points): 20 s on 16 vCPUs (AMD EPYC).", "Together these used 15 vCPU-minutes."]}}